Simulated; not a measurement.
{"formula": "CaTe2O5", "space_group": "P2_1/c", "property": "the electronic and static permittivities, Born charges and optical vibrations at Γ", "method": {"name": "the dielectric response, starting from the crystal as relaxed in RPBE", "program": "our DFT code", "run_in": "RPBE", "as_run": ["Our DFT code calculated the response to a field and the vibrations at Γ by perturbation theory in RPBE, for the relaxed crystal."], "by_quantity": ["birefringence: RPBE, of the electrons alone, at long wavelengths; in size", "refractive index: RPBE, of the electrons alone, at long wavelengths"], "in_general": "Perturbation theory gives the electronic permittivity and, except in most magnets, the Born charges. Where it can't take the ground state's functional, another stands in. Harmonic vibrations give the ions' part. Against measurements, r²SCAN's electronic permittivity was typically 5% off (HSE06's 2%), at worst 31% high or 66% low, and the top frequency 3%. Across 120 crystals, r²SCAN's static permittivity was typically 4% off below 20, and 21% above. Our DFT code gives the electrons' response and force constants. A repeat uses VASP. Our own scripts take slopes where runs give only forces or Berry phases, impose symmetry and sum rules, find the modes, and apply Gonze and Lee's formulas."}, "notes": ["Our DFT code calculated the response to a field and the vibrations at Γ by perturbation theory in RPBE, for the relaxed crystal."], "structure": {"cell": {"a": 10.05, "b": 6.142, "c": 11.254, "beta": 112.21}, "sites": [["Ca", "4e", 0.0424, 0.1866, 0.146], ["Te", "4e", 0.2399, 0.6737, 0.2], ["Te", "4e", 0.3529, 0.1314, 0.4838], ["O", "4e", 0.1135, 0.6451, 0.5727], ["O", "4e", 0.1127, 0.5318, 0.263], ["O", "4e", 0.2249, 0.4946, 0.8309], ["O", "4e", 0.2171, 0.0849, 0.5839], ["O", "4e", 0.459, 0.6167, 0.0769]], "relaxed_in": "RPBE", "starting_structure": "a measured one from the Crystallography Open Database"}, "values": {"electronic_permittivity": 3.35, "static_permittivity": 12.2, "refractive_index": 1.831, "birefringence": 0.197, "lowest_optical_vibration_at_Γ_in_cm⁻¹": 47, "highest_vibration_at_Γ_without_the_longitudinal_shift_in_cm⁻¹": 741, "highest_vibration_at_Γ_with_the_longitudinal_shift_in_cm⁻¹": 741}, "notes_on_the_results": {"notes": ["Electronic permittivity ε∞, with the ions held: 3.06 along b, and from 3.21 to 3.79 in the plane of a and c, with a mean of 3.35. Well below the gap and above the vibrations, the mean gives a refractive index of 1.831, and the birefringence is 0.197.", "Born charges in e, as means over directions, with their range over an element's sites: Ca +2.71, Te +3.21 to +3.31, O −2.17 to −1.59.", "Static permittivity, with the ions free and the cell held: 10.1 along b, and from 8.43 to 18.0 in the plane of a and c, with a mean of 12.2. Of the 8.82 that the ions add to the mean, 1.28 comes from the vibration at 204 cm⁻¹ (kinetic energy 68% Ca, 18% Te and 14% O), 1.00 from that at 284 cm⁻¹ (73% O, 16% Te and 11% Ca) and 0.89 from that at 47 cm⁻¹ (76% Te and 22% O). The polar vibrations' mean frequency, weighted by what each adds and taken over inverse squares, is 90 cm⁻¹.", "Optical vibrations at Γ, without the longitudinal shift, run from 47 to 741 cm⁻¹, and number 93. The lowest one's kinetic energy is 76% Te and 14% O, and the highest one's 92% O. With the field that a long polar wave brings, the highest frequency in any direction is 741 cm⁻¹."]}, "run_times": {"this_calculation": ["Our DFT code, RPBE DFPT Γ-point phonons, permittivity and Born charges with their ground state (32 atoms, 16 k-points, 16-point k-mesh for the density and further k-points of its own for the field's response): 66 s on 16 vCPUs (AMD EPYC)."]}}